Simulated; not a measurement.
{"formula": "Y6C2NSe3", "space_group": "C2/m", "property": "optical response and colour of a metal", "method": {"name": "r²SCAN", "program": "dft", "known_error": "In our tests on 21 metals, its reflectance near 633 nm missed the measured one by 4 percentage points in the median, but by 19 to 28 in copper, TiN and AuAl₂, and in an earlier test by 38 in VN."}, "notes": ["The spectrum is that of independent particles, without local fields or spin–orbit coupling. The free electrons' damping isn't calculated, but taken as 0.1 eV. The transitions between bands are smeared by 0.1 eV, and their lifetimes, which would smooth peaks and dips, are left out.", "A reflectance is a flat surface's at normal incidence, and the colour is that of its mirror reflection in daylight. They and ε are means over polarisations. The film is free-standing and has that mean ε, and the sunlight is AM1.5G. The sphere is far smaller than the wavelength, and a value for a range is a mean over photon energy. The dip is the lowest clear local minimum from 390 to 750 nm, and its place is only rough.", "The lowest plasmon is taken as the first energy at which ε₁ rises through zero with an ε₂ under 2, or under 5 if that zero is sharp. The strongest peak of energy loss can lie far higher."], "values": {"unscreened_plasma_energy_of_free_electrons_eV": 3.18, "least_unscreened_plasma_energy_over_polarisations_eV": 2.8, "polarisation_of_plasmon_and_onset": "in the direction in which the crystal conducts best", "lowest_plasmon_eV": 1.13, "interband_onset_eV": null, "width_of_clear_window_above_plasmon_eV": 0.49, "reflectance_percent": {"450 nm": 28, "550 nm": 30, "633 nm": 29, "650 nm": 29}, "permittivity_at_633_nm": {"ε1": 9.4, "ε2": 4.6}, "dip_in_reflectance": {"wavelength_nm": 410, "reflectance_percent": 23}, "interband_ε2": {"0.5 eV": 0.68, "0.75 eV": 0.19, "1 eV": 0.06, "1.25 eV": 0.03, "1.5 eV": 0.2, "2 eV": 4.8, "3 eV": 4.4, "5 eV": 7.2}, "colour_CIELAB": {"L*": 61, "a*": -2, "b*": 3, "C*": 4}, "sunlight_absorbed_by_an_opaque_piece_percent": 68, "daylight_through_a_10_nm_film_percent": 52, "width_of_hyperbolic_range_eV": 0.1, "absorption_of_a_small_sphere_in_water_um2_per_um3": {"400 to 700 nm": 11, "700 to 1350 nm": 8.1}, "mean_interband_ε2_from_800_to_2500_nm": 0.16}, "structure": {"cell": {"a": 6.47, "b": 11.207, "c": 6.87, "beta": 108.3}, "sites": [["Y", "4i", 0.2657, 0, 0.797], ["Y", "8j", 0.2342, 0.1666, 0.2026], ["C", "4g", 0, 0.3332, 0], ["N", "2a", 0, 0, 0], ["Se", "2d", 0, 0.5, 0.5], ["Se", "4h", 0, 0.1669, 0.5]], "relaxed_in": "r²SCAN", "starting_structure": "a calculated one from the Alexandria database"}, "ground_state": {"method": "r²SCAN", "program": "dft", "energy_above_hull_meV_per_atom": 7, "magnetic_order": "none"}, "notes_on_the_results": {"notes": ["The free electrons' plasma energy is 3.18 eV (3.4 at 3° from a, 3.3 along b and 2.8 nearly perpendicular to the ab plane). The plasmon is given for light polarised in the direction in which the crystal conducts best. With the transitions between bands, the lowest plasmon lies at 1.13 eV, where that polarisation's ε₁ rises through zero and ε₂, with the free electrons' part, is 0.83.", "Up to 8 eV, the mean ε₂ of the transitions between bands has local peaks of 6.5 at 2.6 eV and 8.7 at 5.6 eV. For light polarised in the direction in which the crystal conducts best, the ε₂ of the transitions between bands is already over 1 at 0.3 eV, the lowest energy that is looked at, so no onset is given. But it falls under 1 higher up. Counting only energies below 5 eV, it stays there longest from 0.42 eV, and that stretch ends at 1.61 eV. It stays under 1 from the plasmon up to 1.61 eV, which is a clear window of 0.49 eV.", "Between 0.5 and 5 eV, a small sphere of it in water absorbs with its most prominent peak at 0.98 eV, where its cross-section for each volume is 56 μm² per μm³ and ε is −3.4 + 1.3i for the polarisation that absorbs most. The sphere's plasmon needs ε₁ near −3.5 and a small ε₂.", "From 0.98 eV to 1.08 eV the crystal is hyperbolic: ε₁ is negative for one polarisation and positive for another, and in both larger in size than ε₂. The loss matters least at 1.02 eV, where ε is −2.4 + 1.1i along b and 1.7 + 0.77i perpendicular to the ab plane. Its lower end is set by the positive ε₁, and just beyond it ε is 0.83 + 0.90i perpendicular to the ab plane. Its upper end is set by the negative ε₁, and just beyond it ε is −0.79 + 0.90i along b."]}, "run_times": {"this_property": ["r²SCAN single point with independent-particle optics (12 atoms, 294 k-points, 165 bands, k·p interpolation between the k-points): 57 s on 16 vCPUs (AMD EPYC)."]}}